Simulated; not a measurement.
{"formula": "BaNb7O9", "space_group": "P4/mmm", "property": "thermal expansion", "method": {"name": "the quasi-harmonic approximation to first order (Grüneisen's relation), by finite displacements in r²SCAN", "program": "The DFT code for the forces and stresses, with our own scripts for the phonons and their sums", "known_error": "In our test of r²SCAN on 24 metals, mostly elements, the mean coefficient near 300 K was typically 10% from the measured one, and nine in ten were within 27%, while along an axis r²SCAN and PBEsol differed by up to 7 × 10⁻⁶/K in seven metals, and by 17 in a layered one."}, "notes": ["The phonons are frozen waves at 3 special wavevectors, in supercells of up to 34 atoms, with the crystal pulled and pushed by up to 0.8%.", "The modes and the stiffness are kept as at 0 K, so above 300 K a real crystal's coefficient usually rises further than these do.", "The full quasi-harmonic approximation, which lets the crystal soften as it swells and here, as a simplification, takes each frequency as a straight line in the strain, is no surer than the first order.", "The middle third of the modes may mix unlike ones, so its mean frequency may be that of none of them.", "The listed modes are at the volume of 0 K, and their Grüneisen parameters are for pressure from all sides. A single mode's is less sure than a group's, above all at a low frequency.", "In a metal the axes are much less sure than their mean.", "Left out are defects, melting and other changes of phase, and any anharmonicity beyond the modes' shift with strain.", "A mean coefficient is over the directions, and at one temperature unless a range is named. The bulk moduli are Reuss's bound. Those at 0 and 300 K are the static lattice's at those temperatures' volumes, so they have only the softening that comes from swelling. The modes are grouped by frequency, and their Grüneisen parameters are weighted by heat capacity. Those, the thermal pressures and any compliances are at the volume of 0 K with zero-point motion, and the mean coefficient is the thermal pressure over three times the modulus there."], "structure": {"cell": {"a": 4.201, "c": 12.443}, "sites": [["Ba", "1a", 0, 0, 0], ["Nb", "1d", 0.5, 0.5, 0.5], ["Nb", "2h", 0.5, 0.5, 0.1684], ["Nb", "4i", 0, 0.5, 0.3285], ["O", "1c", 0.5, 0.5, 0], ["O", "2e", 0, 0.5, 0.5], ["O", "2g", 0, 0, 0.3345], ["O", "4i", 0, 0.5, 0.1608]], "relaxed_in": "r²SCAN", "starting_structure": "a measured one from the Crystallography Open Database"}, "values": {"mean_linear_expansion_at_300_K_1e-6_per_K": 6.2, "expansion_by_axis_at_300_K_1e-6_per_K": {"a": 5.7, "b": 5.7, "c": 7.3}, "thermal_pressure_by_axis_at_300_K_MPa_per_K": {"a": 4.0, "b": 4.0, "c": 3.8}, "compliances_at_0_K_per_TPa": {"S11 + S12": 1.96, "S13": -0.57, "S33": 3.16}, "mean_linear_expansion_by_temperature_1e-6_per_K": {"100 K": 2.8, "200 K": 5.0, "300 K": 6.2, "400 K": 6.8, "500 K": 7.1, "700 K": 7.4, "1000 K": 7.6, "1300 K": 7.7}, "mean_linear_expansion_from_300_to_1000_K_1e-6_per_K": 7.2, "fully_quasi_harmonic_expansion_at_300_K_1e-6_per_K": 6.4, "mean_gruneisen_parameter_at_300_K": 1.5, "mean_frequency_by_third_of_the_modes_cm-1": {"lowest": 145, "middle": 283, "highest": 525}, "gruneisen_parameter_by_third_of_the_modes": {"lowest": 1.8, "middle": 0.9, "highest": 2.0}, "part_of_mean_expansion_by_third_of_the_modes_1e-6_per_K": {"lowest": 2.9, "middle": 1.2, "highest": 2.1}, "thermal_pressure_at_300_K_MPa_per_K": 3.9, "zero_point_swelling_percent_of_volume": 0.54, "volume_at_300_K_Å3_per_atom": 13.03, "density_at_300_K_g_per_cm3": 6.98, "static_bulk_modulus_GPa": 214, "bulk_modulus_at_0_K_GPa": 209, "bulk_modulus_at_300_K_GPa": 206, "heat_capacity_at_constant_pressure_at_300_K_J_per_K_mol_atoms": 20.5, "specific_heat_at_300_K_J_per_g_K": 0.373, "electrons_part_of_heat_capacity_J_per_K_mol_atoms": 0.2, "calculated_wavevectors": [{"at": "Z", "percent_of_zone": 25.0, "modes_as_cm-1_and_gruneisen_parameter": [[47, 1.8], [47, 1.8], [53, 1.3], [53, 1.3], [81, 2.9], [89, 2.7], [96, 3.5], [96, 3.5], [145, 1.4], [145, 1.4], [150, 2.3], [161, 1.3], [161, 1.3], [165, 1.9], [165, 1.9], [169, 1.9], [175, 2.07], [175, 2.07], [187, 1.02], [187, 1.02], [192, 0.97], [218, 1.44], [246, 1.52], [246, 1.07], [246, 1.07], [267, 2.0], [311, 0.65], [311, 0.65], [312, -0.01], [312, -0.01], [315, 0.46], [315, 0.46], [318, -0.54], [325, -0.53], [470, 2.53], [470, 2.53], [474, 2.5], [474, 2.5], [478, 1.44], [481, 2.6], [481, 2.6], [483, 0.94], [494, 2.43], [508, 2.29], [508, 2.29], [510, 2.27], [510, 2.27], [522, 1.74], [530, 2.46], [549, 1.67], [574, 1.12]]}, {"at": "R", "percent_of_zone": 50.0, "modes_as_cm-1_and_gruneisen_parameter": [[80, 4.2], [92, 3.8], [100, 2.6], [132, 1.4], [135, 1.1], [136, 0.4], [142, 0.6], [149, 2.6], [153, 1.5], [159, 1.0], [161, 0.8], [161, 0.7], [163, 0.8], [199, 1.69], [202, 1.73], [202, 1.53], [214, 1.4], [236, 1.86], [238, 1.76], [244, 1.43], [246, 1.65], [247, 1.76], [259, 0.7], [259, 1.43], [270, 1.04], [276, 1.96], [288, -0.3], [300, 0.29], [302, 0.26], [312, -0.14], [314, 0.11], [331, 0.41], [347, 0.44], [358, -0.02], [465, 2.68], [469, 2.63], [480, 2.62], [485, 1.46], [490, 3.23], [492, 0.88], [503, 2.34], [504, 2.33], [508, 1.87], [514, 1.56], [541, 1.86], [548, 1.41], [551, 1.65], [556, 2.03], [578, 1.9], [612, 1.69], [620, 1.67]]}, {"at": "A", "percent_of_zone": 25.0, "modes_as_cm-1_and_gruneisen_parameter": [[95, 3.5], [95, 3.5], [97, 3.8], [141, 1.0], [141, 1.0], [156, 3.0], [158, 3.0], [162, 2.1], [162, 2.1], [170, 1.74], [185, 0.83], [197, 1.4], [200, 0.77], [201, 0.75], [226, 1.46], [226, 1.46], [227, 0.08], [231, 0.27], [250, 1.35], [259, 1.68], [259, 1.68], [263, 1.58], [263, 1.58], [265, -0.74], [272, 1.3], [272, 1.3], [284, -0.66], [289, 1.76], [298, 1.19], [303, 1.56], [317, 0.11], [362, 0.28], [387, 0.48], [392, 0.14], [490, 1.38], [490, 1.38], [495, 1.04], [495, 1.04], [496, 4.2], [520, 2.23], [525, 2.15], [530, 1.78], [530, 1.78], [555, 2.05], [598, 1.72], [598, 1.72], [606, 1.82], [608, 1.7], [608, 1.7], [609, 1.71], [624, 1.73]]}]}, "measured": ["Measured: volume 12.86 Å³/atom (diffraction)."], "ground_state": {"method": "r²SCAN", "program": "dft", "energy_above_hull_meV_per_atom": 0, "magnetic_order": "none"}, "notes_on_the_results": {"notes": ["As a check, a set that samples the zone more coarsely (2 special wavevectors, in supercells of up to 34 atoms) gives a mean coefficient of 6.0 × 10⁻⁶/K and a mean Grüneisen parameter of 1.48, both at 300 K. Along an axis the two sets' coefficients differ by up to 0.6 × 10⁻⁶/K. Both sets were chosen by the learned potentials PET-OMAD and PET-OMat, which give 7.1 and 7.1 × 10⁻⁶/K for the mean coefficient at 300 K, on structures that the potentials relaxed and DFT didn't.", "In the coarser set of wavevectors, the Grüneisen parameters of the groups of modes differ by up to 0.07, and their mean frequencies by up to 10%.", "Modes with a negative Grüneisen parameter cancel 1% of what the rest adds to the mean coefficient. In the coarser set that share is 1%.", "In DFT the crystal has no imaginary mode at the wavevectors that were calculated for these numbers, near the volume that zero-point motion gives it. The electrons are smeared by 0.25 eV, which can hide an instability that comes from states near the Fermi level. The crystal is stable throughout the zone in the learned potentials PET-OMAD and PET-OMat, on structures that the potentials relaxed and DFT didn't. But in the learned potential PET-MAD, which relaxes the structure in place of DFT, the crystal has an imaginary mode of 151i cm⁻¹ at rest or under a slight strain. None of the distortions that DFT tried, which a separate search in learned potentials chose and which were frozen in with nothing relaxed, lowers its energy by as much as 0.3 meV per atom. If it has a very soft mode after all, so few wavevectors miss what that adds.", "A separate calculation of its harmonic spectrum, by frozen waves, found no imaginary mode at its own wavevectors."]}, "run_times": {"this_property": ["The learned potential PET-OMAD, relaxation, and quasi-harmonic phonons in supercells (17-atom unit cell): 2.3 min on 4 vCPUs (Intel Xeon).", "The learned potential PET-MAD, relaxation, and quasi-harmonic phonons in supercells (17-atom unit cell): 3.6 min on 4 vCPUs (Intel Xeon).", "The learned potential PET-OMat, relaxation, and quasi-harmonic phonons in supercells (17-atom unit cell): 2.6 min on 4 vCPUs (Intel Xeon).", "The learned potential PET-MAD, search for soft phonons and shears in small supercells, with nothing relaxed (17-atom unit cell, 6 irreducible q-points): 58 s on 4 vCPUs (Intel Xeon).", "The learned potential PET-OMat, search for soft phonons and shears in small supercells, with nothing relaxed (17-atom unit cell, 6 irreducible q-points): 41 s on 4 vCPUs (Intel Xeon).", "r²SCAN single point (34 atoms, 100 k-points): 8 s on 16 vCPUs (AMD EPYC).", "r²SCAN single point, 2 runs: 22 s (17 atoms, 392 k-points) and 25 s (34 atoms, 100 k-points) on 4 vCPUs (Intel Xeon).", "r²SCAN single point, 144 runs: from 12 s (34 atoms, 100 k-points) to 48 s (34 atoms, 80 k-points) on 16 vCPUs (AMD EPYC), summing to 77 min.", "r²SCAN single point, 18 runs (17 atoms, 243 k-points): 18 to 25 s each on 4 vCPUs (AMD EPYC), summing to 6.6 min.", "Together these used 22 vCPU-hours."]}}